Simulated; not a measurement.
{"film": "amorphous In₂O₃", "defect": "one added H", "method": "Plane-wave PAW DFT in VASP 6.6.1, with the potentials In_d, Ga_d_GW, Zn, O and H, at 450 eV, in a periodic amorphous cell of about 72 metal atoms, made self-consistent at the one k-point (¼, ¼, ¼). Each run begins with a rough one in PBEsol, which in a charged cell gives a BRMIX warning, as it starts from neutral atoms. Every run is a single point at a structure that r²SCAN relaxed in our DFT code, in a cell that a learned potential had quenched. A defect's structure is a minimum from a search about one site. It needn't be the lowest there, nor its charge the stable one. The cell has one defect for about 100 O, and a uniform background cancels any charge. Its O are matched to the perfect film's by the least movement, which also names any vacant site, and a distance from the defect is from the nearest of that site and its H. r²SCAN and LAK are meta-GGAs, and HSE06 is a screened hybrid. A quadrupole coupling, as NMR sees it, is C_Q = eQV_zz/h, where V_zz is the largest principal value in size of the electric field gradient at the nucleus, with the atoms at rest and no spin. η is that tensor's asymmetry, from 0 to 1, and near 1 the sign of C_Q means little. Q is 2.85783 for ²H, −25.58 for ¹⁷O, 772 for ¹¹⁵In, 107 for ⁷¹Ga and 122 for ⁶⁷Zn, in mb (Pyykkö, Mol. Phys. 116, 1328, 2018), the last good to 8%. The cores are frozen, so their polarisation is left out. The atoms described are any H, any hydroxyl's O, the nearest metal to any H on metal and, where electrons are trapped, the nearby metal or pair of metals whose spheres gain most s electrons in r²SCAN. Beside an H, those must also match the metals that hold the electrons in our DFT code. If that leaves no O or no metal, the most changed one is added, which is that within 4 Å whose 1s level the defect moves most, up or down. In, Ga and Zn count as bonded to O within 2.65, 2.35 and 2.5 Å, and to H within 2.45, 2.2 and 2.25, and H to O within 1.3.", "film's_making": "The film is modelled by 7 cubic, periodic and stoichiometric cells of 180 atoms, with no surface and no hydrogen of their own. A learned potential cooled each from a melt, at 30 K/ps from 1,900 to 700 K, at no pressure. Most compositions were cooled more slowly, but those like this one then tend to crystallise. 5 more of this film's cells were dropped for beginning to crystallise. r²SCAN relaxed the cells to zero pressure, though a cube keeps a shear stress of about 1 GPa, and aged them: it put a vacancy (neutral, and +2) or a proton at each O, or a hydride beside each metal atom, relaxed, undid that and relaxed again, and kept any form that was over 0.04 eV lower with no O–O or metal–metal bond. A wider search can still find lower ones. A sputtered or ALD film isn't made so, and its structure may differ.", "known_errors": "Against PySCF's r²SCAN with all electrons in 11 small molecules, the gradients at In, Ga and Zn were on average 10 to 12% too small with the usual potentials, and 2 to 4% with semicore ones, which free the next s and p shells. With either they were about 4% too small at O, and 3% too large at H. In four cells of amorphous InGaZnO₄, semicore potentials raised In's by 10%, Ga's by 9% and Zn's by 4%. No value here is corrected for that. In five defects' cells with the usual potentials, a cutoff of 600 eV or four k-points moved an element's in r²SCAN by under 1% on average. No larger cell was tried, and no second code has repeated a film.", "lab_check": "Against seven measured couplings of Zn, Ga and O in crystalline oxides and hydroxides, r²SCAN's median miss was 20%, which misses our bar of 15%, LAK's 20% and HSE06's 18%. r²SCAN's were 20 to 26% too small at three Ga, 43% at the one Zn, and up to 17% too large at three O. With semicore potentials, which we tried afterwards, its median miss was 18%. We found none at In or H, or in a film.", "series": "Quadrupole couplings: added H atoms in amorphous In₂O₃", "cell": {"name": "cell 4, site 148", "atoms_with_no_defect": "In72 O108", "side_Å": 13.44, "film's_density_g/cm³": 6.77}, "charge": "−1", "hydrogen_is": "H on metal", "atoms_within_4_Å_of_the_defect_or_described_below,_by_their_numbers_in_this_cell,_xyz_in_Å": "H 180: 0.00 0.00 0.00; In 55: 0.26 1.61 -0.84; In 50: -0.73 0.32 1.85; In 61: -0.12 -2.17 -0.12; O 73: -1.90 -1.20 0.72; O 79: 0.81 -1.53 1.62; O 141: 1.52 0.04 -2.11; O 146: 2.16 1.39 0.46; O 165: -0.67 2.32 1.15; O 152: -1.70 1.29 -1.66; O 164: -1.01 -1.78 -1.97; In 20: -2.65 -0.55 -1.31; In 36: 2.51 -0.02 2.24; O 148: 1.03 1.17 3.01; In 40: 3.26 0.14 -0.96; O 95: 3.42 -1.19 0.68; In 17: 0.43 -1.40 -3.39; O 126: 1.58 -3.27 -0.74; In 5: 1.37 2.96 1.77; O 105: 0.46 2.71 -2.64; O 142: -1.09 -0.88 3.56; O 173: -2.97 1.07 2.32", "about_this_form": ["This form came from a search for H on metal, which usually isn't the lowest at this charge: in r²SCAN a hydroxyl beside a metal–metal bond is often lower.", "The film doesn't go back once this defect is undone, so its changes include a lasting rearrangement."], "nuclei": [{"nucleus": "²H of atom 180", "is": "an H on metal", "neighbours_(and_how_many_O_each_metal_has)": "In at 1.84 Å (6 O), In at 2.02 Å (6 O), In at 2.18 Å (5 O); nearest O at 2.36 and 2.38 Å", "C_Q_MHz": {"r²SCAN": 0.047, "LAK": 0.048, "HSE06": 0.047}, "η": {"r²SCAN": 0.81, "LAK": 0.82, "HSE06": 0.84}}, {"nucleus": "¹⁷O of atom 165", "is": "the most changed O within 4 Å", "neighbours_(and_how_many_O_each_metal_has)": "In at 2.12 Å (6 O), In at 2.19 Å (6 O), In at 2.22 Å (6 O), In at 2.30 Å (6 O)", "from_the_defect_Å": 2.67, "in_the_perfect_film": "In at 2.07 Å (6 O), In at 2.24 Å (6 O), In at 2.25 Å (6 O), In at 2.28 Å (6 O)", "moved_from_there_Å": 0.11, "in_the_perfect_film_in_r²SCAN": {"C_Q_MHz": 3.41, "η": 0.42}, "C_Q_MHz": {"r²SCAN": 2.61, "LAK": 2.39, "HSE06": 2.76}, "η": {"r²SCAN": 0.57, "LAK": 0.62, "HSE06": 0.59}}, {"nucleus": "¹¹⁵In of atom 55", "is": "the nearest metal to an H on metal", "neighbours": "O at 2.12, 2.15, 2.30, 2.31, 2.39 and 2.58 Å; H at 1.84 Å; nearest metal In at 3.14 Å", "from_the_defect_Å": 1.84, "in_the_perfect_film": "O at 2.11, 2.15, 2.22, 2.23, 2.24 and 2.52 Å; nearest metal In at 3.13 Å", "moved_from_there_Å": 0.02, "in_the_perfect_film_in_r²SCAN": {"C_Q_MHz": -185, "η": 0.57}, "C_Q_MHz": {"r²SCAN": 221, "LAK": 221, "HSE06": 232}, "η": {"r²SCAN": 0.95, "LAK": 0.97, "HSE06": 0.94}}], "other_atoms_within_4_Å": {"columns": "the atom (and its neighbours), its distance from the defect in Å, C_Q in MHz in the perfect film in r²SCAN, the same here in r²SCAN, LAK and HSE06, and η here in r²SCAN", "rows": ["In 50 (6 O and 1 H, was 6 O) 2.02 -296 -252 -249 -263 0.65", "In 61 (5 O and 1 H, was 6 O) 2.18 168 226 226 238 0.61", "O 73 (In4) 2.36 -2.79 -2.66 -2.51 -2.82 0.52", "O 79 (In5, was In4) 2.38 2.32 -2.26 -2.12 -2.35 0.39", "O 141 (In4) 2.60 2.20 -1.22 -1.10 -1.35 0.87", "O 146 (In4) 2.61 2.93 2.99 2.77 3.22 0.25", "O 152 (In3) 2.70 4.89 4.47 4.04 4.78 0.64", "O 164 (In4) 2.84 -2.54 3.08 2.92 3.22 0.69", "In 20 (6 O) 3.01 149 148 147 156 0.92", "In 36 (6 O) 3.36 -173 -201 -199 -209 0.78", "O 148 (In4) 3.39 1.89 2.16 2.01 -2.24 0.92", "In 40 (6 O) 3.40 118 -155 -154 -163 0.26", "O 95 (In4) 3.69 1.57 1.40 1.33 1.46 0.68", "In 17 (5 O) 3.69 -194 -130 -129 -136 0.21", "O 126 (In4) 3.71 -2.83 -2.77 -2.54 -2.96 0.56", "In 5 (6 O) 3.71 120 120 119 128 0.36", "O 105 (In4) 3.81 -1.71 -2.16 -2.02 -2.28 0.56", "O 142 (In4) 3.83 -2.35 -2.31 -2.28 -2.37 0.09", "O 173 (In4) 3.92 -2.74 -2.82 -2.61 -3.02 0.62"]}, "run_times": ["r²SCAN ground state, with core levels and field gradients, in VASP, 2 runs (180 to 181 atoms): 721 to 748 s each on 16 vCPUs (AMD EPYC, Intel Xeon).", "LAK ground state, with core levels and field gradients, in VASP (181 atoms): 437 s on 16 vCPUs (AMD EPYC).", "HSE06 ground state, with core levels and field gradients, in VASP (181 atoms): 2,626 s on 16 vCPUs (Intel Xeon)."]}